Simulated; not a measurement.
{"formula": "MgTe", "space_group": "R-3m", "property": "band gap under pressure", "method": {"name": "r²SCAN+rVV10, from cells of slightly less and more volume with the shape and atoms relaxed, at 0 K", "program": "dft", "known_error": "In our tests of r²SCAN on nine mostly stiff crystals without moments, the gap's dE/d ln V was on average 1.0 eV from the measured one and its dE/dP 7 meV per GPa, though a soft crystal's error per GPa can be many times that."}, "notes": ["Its molecules, chains or layers are only weakly bound to one another, so the modulus, and any slope per GPa, is rough.", "The slopes leave out spin–orbit coupling, which can change them.", "The remaining notes are on the crystal's structure and ground state.", "The gap in r²SCAN+rVV10 is typically 20 to 30% too narrow, by our tests."], "caution": "Some of these results are doubtful; see the notes after them.", "values": {"gap_slope_with_pressure_meV_per_GPa": null, "gap_slope_with_log_volume_eV": null, "least_direct_gap_slope_with_log_volume_eV": 2.2, "hydrostatic_bulk_modulus_GPa": 12.9}, "structure": {"cell": {"a": 4.628, "c": 23.667}, "sites": [["Mg", "6c", 0, 0, 0.2113], ["Te", "6c", 0, 0, 0.0892]], "relaxed_in": "r²SCAN+rVV10", "starting_structure": "a calculated one from the Alexandria database"}, "ground_state": {"method": "r²SCAN+rVV10", "program": "dft", "energy_above_hull_meV_per_atom": 93, "band_gap_eV": 2.96, "band_gap_with_spin_orbit_eV": 2.87, "magnetic_order": "none"}, "notes_on_the_results": {"notes": ["With 2% less and more volume (steps of 0.02 in ln V), and the shape and atoms relaxed, the pressure changes by +0.29 and −0.23 GPa, which is a bulk modulus of 12.9 GPa. Each 1% of volume changes a by 0.15% and c by 0.71%.", "The r²SCAN+rVV10 gap changes by −67 meV when squeezed and by +37 meV when stretched. Those make no single slope, as the bottom of the conduction bands moves to another k-point when squeezed. The squeezed side alone gives a dE/d ln V of 3.37 eV and the stretched side 1.85, and neither counts as a result.", "The least direct gap changes by −47 meV when squeezed and by +42 meV when stretched, so its dE/d ln V is 2.20 eV and its dE/dP is −170.5 meV per GPa.", "In this method a strain lowers the structure's energy, so it is mechanically unstable, and these results are for it with its symmetry kept.", "The remaining notes are on the crystal's structure and ground state.", "The crystal lies 93 meV per atom above another structure of this formula, a measured one (COD 1538744) in space group P6_3mc."]}, "run_times": {"this_property": ["r²SCAN+rVV10 relaxation in a fixed cell, 7 runs (4 atoms, 256 k-points): from 8 s (1 step) to 13 s (3 steps) on 4 vCPUs (Intel Xeon), summing to 66 s.", "r²SCAN+rVV10 single point with band energies, 3 runs (4 atoms, 64 k-points, bands at 41 k-points): 6 s each on 4 vCPUs (Intel Xeon), summing to 18 s.", "Together these used 5.6 vCPU-minutes."]}}